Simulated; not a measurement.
{"material": "amorphous SiO₂/largely crystalline HfO₂ with an oxide layer of 50% B and 50% Ca, at 10.9×10¹⁴ cations/cm²", "family": "thinner and thicker dipole layers between amorphous silica and largely crystalline hafnia", "design": {"dopant": "B", "codopant": "Ca", "share": 50, "cations": 12}, "added_cations_1e14_per_cm2": {"B": 5.44, "Ca": 5.44}, "method": "Learned potentials made this structure. NEP89 quenched the two films, and PET-MAD relaxed them, and then, with every mass set to 25 u, melted the middle of the stack at 5000 K, held it at 3200 K for 4.5 ps, cooled it to 1400 K in 9 ps and then to 100 K, and relaxed it. r²SCAN at 500 eV (PAW, Γ point, dipole correction) then relaxed it for up to 12 steps, towards 0.12 eV/Å. Atoms tagged 0 stayed where the potentials put them, and those tagged 2 moved as one body. The undoped stacks' and crystalline oxides' values were calculated beforehand in the DFT code, with the same PAW files. A threshold shift is the vacuum step of a blank, which is the same stack with a layer of HfO₂, less this stack's. The blank's layer has as many cations as this one. What HSE06 adds to the blank is taken from a blank with eight. No cell was tested for whether bonds still join the silica to the hafnia.", "check_against_measurements": "At this dose the method failed its check. With La, Al and Y, mean shifts from the blank were 0.37 V off, where predicting no shift gives 0.29, though the three came out in the measured order. From the stack with no layer, which wasn't the check's zero, they were 0.20 V off. The measured values were interpolated or scaled from other doses, and the other elements and quantities are unchecked at this one. No measured shift was compared for B. No measured shift was compared for Ca.", "limits": "There is no silicon channel, gate metal or fixed charge, and the layer was put at the interface by hand. The potentials have no explicit long-range electrostatics. PET-MAD's energies favour large dipoles more than r²SCAN's do, so it probably exaggerates differences between layers. The slab's free faces can set its gap. The melt's height is fixed by an assumed volume for each oxide, which the added thickness mostly repeats.", "note": "This is one small glass. Its step scatters from glass to glass by 0.6 to 1.2 V, depending on the layer, so only the mean of many is a prediction. A state's shares are as the DFT code divides it among the atoms, and another division would give other shares.", "zero_of_the_shifts": "The blank only adds HfO₂ to HfO₂, which should shift nothing, yet its vacuum step lies 0.41 ± 0.05 V from that of the stack with no layer, for an unknown cause. So the zero of these shifts is unsure by about that much, and those from the blank were mostly more negative than the measured ones.", "threshold_shift_of_all_cells_V": {"mean": -0.853, "standard_error": 0.074, "cells": 128, "mean_from_the_stack_with_no_layer": -0.443}, "r2SCAN": {"vacuum_step_hafnia_less_silica_eV": 0.272, "slab_gap_eV": 3.829, "highest_filled_state_shares": {"Si": 0.0, "O": 0.95, "Hf": 0.05, "B": 0.0, "Ca": 0.0}, "lowest_empty_state_shares": {"Si": 0.2, "O": 0.69, "Hf": 0.02, "B": 0.01, "Ca": 0.08}, "threshold_shift_V": -1.886, "largest_force_left_eV_per_angstrom": 0.332, "dopants": {"B": {"effective_coordination_number": 3.08, "oxygen_bond_angstrom": 1.382, "share_of_its_oxygens_on_Si": 0.17, "share_of_its_oxygens_on_Hf": 0.83}, "Ca": {"effective_coordination_number": 5.07, "oxygen_bond_angstrom": 2.34, "share_of_its_oxygens_on_Si": 0.41, "share_of_its_oxygens_on_Hf": 0.7}}, "Si_O_Si_bridges": 43, "oxygens_on_one_Si": 11, "O_O_bonds": 0}, "structure_from_the_learned_potentials": {"cell_angstrom": [10.5, 10.5, 30.0], "elements": "Si O Si O O Si Si O Si O O O O Si O Si O O O O Si O Si O O Si Si Si O O O O Si O O Si O O O Si O O O Si O Si O O O O O O O Si Si O O O O O O O Si Si Si O Si O O Si O O Hf Hf Hf Hf Hf O O O Hf Hf O Hf Hf O O O O O O Hf O O O O O O Hf Hf O Hf O O O O O O Hf O O O Hf O Hf O Hf Hf O O O O O Hf O Hf O O O O O Hf Hf O Hf Hf O O O O O O O O O O B O Ca Ca B O B Ca O B O O O Ca Ca O O O B O O Ca O B O", "tags": "111100101001000000000101111000010101001010100010101100110001111111110011222122222111221121121212111112121112121222121121221212121221122121112122111111111111111111111111111", "positions_angstrom": [[7.362, 4.839, 9.327], [5.546, 4.896, 13.121], [0.597, 2.701, 12.184], [10.248, 1.354, 11.888], [0.617, 8.298, 5.941], [5.634, 7.336, 8.622], [5.183, 3.201, 16.925], [6.863, 6.361, 9.071], [9.363, 0.084, 11.481], [8.092, 10.269, 8.018], [0.619, 5.64, 6.077], [4.739, 7.843, 9.899], [3.835, 1.949, 5.451], [0.667, 4.243, 6.907], [4.625, 6.351, 7.796], [8.202, 0.136, 6.423], [4.425, 3.103, 7.692], [7.179, 9.641, 5.611], [0.771, 4.534, 8.506], [8.822, 2.155, 8.652], [4.677, 1.736, 8.531], [4.617, 3.936, 15.555], [8.435, 2.931, 7.285], [2.118, 8.537, 10.127], [7.992, 5.218, 12.263], [3.226, 7.423, 13.718], [2.952, 1.505, 11.055], [1.352, 7.004, 6.537], [7.817, 1.752, 6.3], [5.42, 7.312, 5.45], [9.778, 3.491, 6.585], [10.34, 9.68, 10.482], [3.579, 0.453, 6.094], [6.945, 2.798, 12.779], [2.006, 3.444, 6.474], [3.281, 7.403, 10.468], [9.753, 10.49, 5.943], [1.272, 7.04, 8.171], [3.275, 7.397, 12.075], [5.799, 8.831, 6.016], [3.618, 0.976, 12.413], [2.869, 7.014, 5.989], [1.956, 2.753, 11.317], [7.788, 0.97, 9.066], [6.238, 1.427, 8.855], [0.658, 9.84, 6.439], [6.369, 4.182, 10.489], [2.009, 0.063, 5.884], [0.209, 6.279, 10.532], [0.725, 9.852, 8.048], [8.002, 0.524, 10.626], [8.959, 9.59, 12.654], [3.978, 0.544, 7.672], [3.627, 3.347, 6.297], [9.489, 5.362, 11.479], [2.042, 0.548, 10.084], [5.976, 8.555, 7.609], [4.214, 4.76, 5.698], [7.401, 4.099, 7.808], [1.707, 7.751, 14.088], [10.027, 6.38, 12.764], [4.162, 1.914, 10.051], [5.004, 5.236, 14.618], [1.19, 5.885, 9.315], [6.713, 4.244, 12.129], [3.6, 5.997, 14.379], [1.214, 9.791, 9.58], [10.241, 3.974, 11.894], [4.566, 9.791, 5.533], [4.319, 6.324, 6.193], [8.827, 4.934, 9.954], [2.715, 5.978, 9.942], [6.819, 4.369, 23.019], [9.406, 2.616, 24.117], [4.156, 9.618, 24.11], [0.074, 3.609, 17.404], [9.408, 9.616, 24.115], [8.259, 0.869, 24.543], [5.41, 6.117, 22.534], [2.688, 6.118, 22.73], [1.572, 4.369, 23.021], [2.373, 6.298, 20.116], [2.381, 0.1, 16.467], [0.789, 2.732, 20.346], [9.405, 6.115, 24.117], [5.45, 4.372, 24.494], [6.75, 7.859, 20.912], [1.499, 4.512, 20.933], [0.2, 7.871, 24.483], [1.373, 7.853, 20.876], [6.681, 0.561, 20.89], [1.572, 7.869, 23.013], [1.184, 0.837, 20.953], [8.258, 4.369, 24.545], [6.769, 7.905, 14.128], [0.199, 4.364, 24.491], [6.614, 4.28, 20.766], [9.895, 8.479, 15.106], [0.129, 9.588, 20.31], [10.242, 6.513, 14.742], [8.316, 6.157, 14.956], [6.821, 7.864, 23.015], [4.025, 4.988, 20.483], [2.685, 2.621, 22.733], [4.323, 0.114, 19.22], [1.39, 9.879, 18.828], [7.479, 7.904, 16.335], [0.161, 2.611, 22.535], [2.644, 0.836, 18.292], [7.94, 6.115, 22.723], [4.217, 7.557, 20.202], [5.407, 2.627, 22.534], [6.823, 0.869, 23.015], [2.685, 9.619, 22.722], [7.831, 7.83, 18.303], [5.448, 0.87, 24.482], [8.264, 9.499, 14.694], [5.324, 9.375, 20.368], [8.259, 7.862, 24.543], [0.782, 6.444, 16.511], [7.935, 2.62, 22.728], [3.009, 7.872, 24.54], [1.605, 3.188, 15.952], [4.156, 2.62, 24.12], [6.041, 6.041, 15.55], [1.57, 0.868, 23.016], [9.012, 0.423, 20.194], [3.009, 0.867, 24.541], [3.025, 2.428, 19.844], [0.158, 9.62, 22.53], [5.45, 7.869, 24.486], [5.753, 6.173, 20.44], [4.706, 3.156, 20.385], [3.008, 4.372, 24.55], [4.158, 6.119, 24.119], [7.684, 3.896, 18.685], [5.408, 9.614, 22.527], [4.375, 8.509, 14.15], [9.592, 3.493, 19.412], [7.369, 1.883, 19.137], [0.165, 6.114, 22.536], [2.27, 7.133, 18.225], [0.199, 0.864, 24.489], [7.932, 9.616, 22.733], [9.45, 2.158, 16.503], [8.822, 4.616, 17.25], [1.482, 6.184, 17.638], [1.021, 2.135, 18.406], [8.15, 3.745, 15.039], [0.598, 8.106, 12.092], [7.779, 0.948, 20.084], [6.514, 9.198, 18.728], [5.708, 8.817, 14.134], [3.006, 1.525, 14.963], [4.324, 1.83, 16.968], [0.884, 3.436, 14.843], [7.086, 6.03, 18.861], [5.278, 3.798, 18.464], [8.772, 1.004, 14.556], [6.261, 0.586, 17.558], [5.939, 0.964, 12.252], [1.351, 5.039, 18.38], [10.394, 4.37, 14.873], [8.272, 0.008, 16.559], [7.158, 6.91, 15.29], [1.138, 2.628, 13.737], [6.776, 2.942, 16.737], [1.06, 8.828, 16.864], [9.569, 8.386, 18.96], [8.868, 1.101, 15.924], [6.15, 10.114, 14.126]]}, "structure_after_r2SCAN": {"cell_angstrom": [10.5, 10.5, 30.0], "elements": "Si O Si O O Si Si O Si O O O O Si O Si O O O O Si O Si O O Si Si Si O O O O Si O O Si O O O Si O O O Si O Si O O O O O O O Si Si O O O O O O O Si Si Si O Si O O Si O O Hf Hf Hf Hf Hf O O O Hf Hf O Hf Hf O O O O O O Hf O O O O O O Hf Hf O Hf O O O O O O Hf O O O Hf O Hf O Hf Hf O O O O O Hf O Hf O O O O O Hf Hf O Hf Hf O O O O O O O O O O B O Ca Ca B O B Ca O B O O O Ca Ca O O O B O O Ca O B O", "tags": "111100101001000000000101111000010101001010100010101100110001111111110011222122222111221121121212111112121112121222121121221212121221122121112122111111111111111111111111111", "positions_angstrom": [[7.341, 4.835, 9.296], [5.396, 4.989, 12.965], [0.527, 2.628, 12.026], [10.257, 1.222, 11.817], [0.617, 8.298, 5.941], [5.634, 7.336, 8.622], [5.025, 3.032, 16.602], [6.863, 6.361, 9.071], [9.34, -0.015, 11.405], [8.092, 10.269, 8.018], [0.619, 5.64, 6.077], [4.724, 7.854, 9.865], [3.835, 1.949, 5.451], [0.667, 4.243, 6.907], [4.625, 6.351, 7.796], [8.202, 0.136, 6.423], [4.425, 3.103, 7.692], [7.179, 9.641, 5.611], [0.771, 4.534, 8.506], [8.822, 2.155, 8.652], [4.677, 1.736, 8.531], [4.464, 3.878, 15.293], [8.435, 2.931, 7.285], [2.108, 8.493, 10.118], [7.878, 5.355, 12.028], [3.23, 7.541, 13.629], [2.884, 1.498, 10.985], [1.352, 7.004, 6.537], [7.817, 1.752, 6.3], [5.42, 7.312, 5.45], [9.778, 3.491, 6.585], [10.307, 9.569, 10.438], [3.579, 0.453, 6.094], [6.864, 2.907, 12.682], [2.006, 3.444, 6.474], [3.272, 7.39, 10.453], [9.753, 10.49, 5.943], [1.272, 7.04, 8.171], [3.395, 7.385, 12.031], [5.799, 8.831, 6.016], [3.537, 1.004, 12.355], [2.869, 7.014, 5.989], [1.865, 2.747, 11.133], [7.788, 0.97, 9.066], [6.238, 1.427, 8.855], [0.658, 9.84, 6.439], [6.294, 4.175, 10.395], [2.009, 0.063, 5.884], [0.176, 6.233, 10.547], [0.725, 9.852, 8.048], [7.979, 0.499, 10.608], [8.918, 9.473, 12.541], [3.978, 0.544, 7.672], [3.627, 3.347, 6.297], [9.444, 5.28, 11.393], [2.022, 0.497, 10.044], [5.976, 8.555, 7.609], [4.214, 4.76, 5.698], [7.401, 4.099, 7.808], [1.86, 8.215, 13.988], [10.048, 6.085, 12.817], [4.153, 1.889, 10.045], [4.762, 5.248, 14.457], [1.179, 5.885, 9.326], [6.604, 4.361, 12.032], [3.36, 6.031, 14.219], [1.195, 9.719, 9.584], [10.017, 3.791, 11.762], [4.566, 9.791, 5.533], [4.319, 6.324, 6.193], [8.834, 4.884, 9.838], [2.701, 5.955, 9.945], [6.608, 4.038, 22.644], [9.196, 2.285, 23.743], [3.945, 9.287, 23.735], [-0.094, 3.452, 17.164], [9.198, 9.285, 23.74], [8.049, 0.538, 24.168], [5.199, 5.786, 22.16], [2.477, 5.787, 22.355], [1.362, 4.038, 22.647], [2.162, 5.966, 19.774], [2.212, -0.003, 16.175], [0.38, 2.397, 20.064], [9.195, 5.784, 23.742], [5.239, 4.041, 24.119], [6.554, 7.52, 20.489], [1.281, 4.104, 20.553], [-0.011, 7.54, 24.109], [1.183, 7.552, 20.5], [6.47, 0.231, 20.508], [1.362, 7.538, 22.639], [1.046, 0.508, 20.54], [8.047, 4.038, 24.171], [6.741, 7.803, 13.936], [-0.012, 4.033, 24.116], [6.446, 3.989, 20.421], [9.804, 8.136, 14.692], [-0.088, 9.269, 19.957], [9.686, 6.098, 14.763], [7.784, 5.674, 14.64], [6.611, 7.533, 22.64], [3.794, 4.643, 20.154], [2.474, 2.29, 22.359], [4.058, -0.376, 18.749], [1.026, 9.542, 18.353], [7.578, 7.563, 16.096], [-0.05, 2.28, 22.161], [2.355, 0.507, 18.076], [7.729, 5.784, 22.349], [3.999, 7.233, 19.882], [5.196, 2.296, 22.159], [6.612, 0.538, 22.641], [2.474, 9.289, 22.347], [7.598, 7.507, 18.128], [5.238, 0.539, 24.108], [8.216, 9.301, 14.527], [5.094, 9.034, 19.985], [8.049, 7.531, 24.168], [0.663, 6.211, 16.163], [7.724, 2.29, 22.354], [2.798, 7.542, 24.166], [1.509, 3.092, 15.779], [3.945, 2.289, 23.745], [5.637, 6.195, 15.43], [1.359, 0.538, 22.641], [8.841, 0.286, 19.863], [2.798, 0.536, 24.166], [3.041, 1.953, 19.491], [-0.053, 9.289, 22.155], [5.239, 7.538, 24.112], [5.499, 5.836, 20.078], [4.581, 2.836, 20.059], [2.798, 4.041, 24.176], [3.947, 5.788, 23.745], [7.467, 3.68, 18.3], [5.198, 9.284, 22.152], [4.438, 8.521, 14.11], [9.317, 3.266, 19.098], [7.087, 1.657, 18.822], [-0.046, 5.783, 22.162], [2.243, 6.866, 17.839], [-0.012, 0.533, 24.115], [7.721, 9.285, 22.358], [9.236, 1.941, 16.444], [8.7, 4.529, 16.945], [1.346, 6.001, 17.318], [0.883, 1.989, 18.152], [7.996, 3.223, 14.708], [0.356, 8.054, 12.378], [7.56, 0.714, 19.735], [6.296, 8.92, 18.35], [5.74, 8.763, 13.907], [2.893, 1.398, 14.728], [4.241, 1.635, 16.576], [0.786, 3.282, 14.675], [6.811, 5.704, 18.492], [5.097, 3.607, 18.132], [8.726, 0.842, 14.429], [5.998, 0.32, 17.264], [5.846, 1.054, 12.109], [1.072, 4.932, 18.148], [10.163, 4.054, 14.732], [8.133, -0.245, 16.373], [6.912, 6.696, 15.099], [1.128, 2.576, 13.541], [6.623, 2.781, 16.416], [1.22, 8.552, 16.246], [9.272, 7.992, 18.893], [8.753, 0.872, 15.816], [6.237, 10.035, 13.792]]}, "run_times": ["melt and quench of 2 cells with the learned potential PET-MAD, 64 runs (171 atoms): 2,069 to 6,524 s each on 4 vCPUs (AMD EPYC, Intel Xeon).", "r²SCAN relaxation, 128 runs (171 atoms): 123 to 849 s each on 16 vCPUs (AMD EPYC, Intel Xeon).", "HSE06 single point, 4 runs (171 atoms): 473 to 707 s each on 16 vCPUs (AMD EPYC)."]}